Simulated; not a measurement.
{"material": "amorphous Ni₆₁Pt₂₂B₁₇", "nominal_atomic_percent": {"B": 17.0, "Ni": 61.0, "Pt": 22.0}, "how_its_cells_were_made": "The learned potential PET-MAD-S 1.6 cooled 6 melts of about 100 atoms (starting temperature 3500 to 3900 K) at 97 to 110 K/ps, with its pressure corrected to DFT's, to 45% of their starting temperature, and then to 300 K in a few ps. VASP, in r²SCAN at one k-point, without spin, then relaxed each glass's atoms and volume at 0 K. So fast a quench leaves more disorder than a real glass has, and the composition may really crystallise or unmix.", "cell": "Number 6 of 6. One cell's values scatter about the glass's.", "atoms_in_the_cell": {"B": 16, "Ni": 60, "Pt": 22}, "structure": {"method": "A learned potential's quench, relaxed in r²SCAN by VASP.", "cubic_cell_side_angstrom": 10.271, "positions_angstrom": {"B": [[8.02, 9.34, 9.45], [5.84, 8.4, 5.23], [5.83, 3.02, 6.15], [4.25, 3.2, 0.76], [8.47, 1.4, 4.5], [7.32, 10.01, 2.01], [0.79, 6.37, 0.06], [1.23, 1.09, 1.57], [2.77, 7.81, 6.22], [2.31, 5.43, 9.33], [6.34, 6.66, 2.42], [8.67, 1.91, 9.68], [0.83, 6.62, 3.5], [9.26, 3.31, 2.33], [1.56, 3.91, 5.64], [1.6, 2.27, 7.96]], "Ni": [[9.05, 6.22, 0.12], [5.1, 5.13, 2.67], [9.35, 5.84, 4.33], [7.68, 4.75, 2.46], [7.86, 8.13, 4.96], [1.48, 9.73, 0.35], [7.93, 0.72, 8.08], [7.73, 2.13, 6.17], [8.69, 4.98, 8.43], [6.96, 9.18, 6.8], [2.71, 3.38, 9.69], [1.11, 1.69, 9.82], [0.84, 3.0, 1.47], [4.82, 2.55, 2.56], [8.95, 10.23, 5.81], [8.68, 9.94, 3.38], [10.07, 8.17, 4.19], [2.15, 8.32, 4.25], [1.77, 4.19, 7.58], [6.18, 3.58, 4.25], [6.31, 8.53, 3.22], [0.79, 0.07, 4.89], [9.47, 1.33, 1.16], [9.23, 8.96, 7.73], [0.87, 6.38, 8.2], [4.58, 8.68, 6.89], [6.73, 8.54, 0.68], [7.18, 2.9, 8.75], [8.66, 3.48, 4.28], [6.2, 3.65, 0.78], [4.25, 7.08, 4.89], [10.19, 2.16, 5.67], [0.78, 3.8, 3.91], [0.72, 9.85, 2.62], [9.73, 0.16, 9.41], [0.76, 8.38, 6.36], [9.04, 9.22, 1.07], [6.63, 6.16, 4.32], [0.7, 7.71, 1.72], [3.0, 9.15, 2.16], [2.69, 9.91, 6.1], [6.72, 0.33, 4.72], [4.73, 7.51, 1.59], [0.06, 8.09, 9.62], [0.69, 0.43, 7.33], [2.31, 2.15, 6.06], [8.67, 3.63, 0.42], [4.59, 1.85, 4.89], [3.91, 9.59, 10.21], [3.1, 1.43, 0.99], [6.01, 9.71, 8.9], [10.11, 1.71, 3.35], [7.3, 0.73, 0.22], [0.55, 4.49, 9.78], [6.67, 6.02, 0.6], [5.02, 4.98, 5.85], [9.97, 4.45, 6.27], [6.22, 6.91, 6.62], [2.53, 7.33, 0.2], [2.87, 3.88, 2.0]], "Pt": [[9.1, 6.76, 6.64], [4.23, 3.28, 7.52], [2.76, 6.34, 2.66], [6.01, 5.09, 8.55], [7.44, 4.61, 6.26], [3.08, 0.88, 8.3], [8.36, 7.25, 2.45], [5.57, 1.0, 7.0], [9.77, 2.69, 8.09], [7.4, 1.97, 2.61], [4.11, 5.3, 0.24], [1.55, 6.07, 5.45], [2.43, 1.45, 3.45], [3.32, 4.0, 4.42], [5.28, 0.17, 1.86], [4.34, 9.68, 4.31], [2.32, 8.62, 8.33], [3.48, 6.17, 7.49], [5.11, 1.78, 9.73], [7.58, 7.39, 8.78], [0.05, 5.27, 2.0], [4.92, 7.54, 9.28]]}}, "density": {"method": "The volume that VASP's r²SCAN gave after the learned potential's quench.", "known_error": "Against 31 measured amorphous metals it was 3% high on average, and its root-mean-square error in a change was 9%.", "g_per_cm3": 12.2}, "resistivity": {"method": "Calculated by the Kubo–Greenwood formula, in r²SCAN without spin, by our plane-wave PAW DFT code, at 500 eV on a shifted 3×3×3 mesh. The formula's delta function is broadened to a half-width of 0.1 eV at 1/e of its height. The conductivity is averaged over the axes. The structure is VASP's relaxed one, with no thermal motion, so the temperature enters only by the Fermi function. Spin–orbit coupling, localisation beyond the cell, and a real sample's impurities, voids and surfaces are left out.", "known_error": "It narrowly missed our bar on 93 measured amorphous metals with under 40% of Mn, Fe and Co. It was about 10% low on average, and the root-mean-square error of the logarithm was 26% (32% among films), against 53% for one constant. By a split made afterwards, the 71 that are based on transition metals give 21% against 28%, with 83% of clearly different pairs in the right order, where our bar is 85%. All ten that measure over 300 µΩ cm came out at 0.4 to 0.7 of that. Only one of the 93 held nitrogen, and none was a boride or phosphide of an early transition metal.", "cautions": ["Some of these results are doubtful; see the notes after them."], "at_300_k_microohm_cm": 92.9, "at_other_broadenings_microohm_cm": {"0.05 eV": 95.1, "0.2 eV": 97.4, "0.4 eV": 107.0}, "notes_on_the_results": {"cautions": ["Among the 16 checked alloys that were calculated at under 100 µΩ cm, one constant did nearly as well as this method (27% against 24%), and so good a conductor can need a larger cell."]}}, "density_of_states": {"method": "Our sums over the same levels, in r²SCAN without spin, by our plane-wave PAW DFT code, each broadened by exp(−x²/s²) with s = 0.15 eV, and counting both spins.", "known_error": "It wasn't checked against measurements. A measured Sommerfeld coefficient is larger than the bare one, by the electrons' coupling to vibrations and spins.", "at_the_fermi_level_per_ev_and_atom": 1.2}, "run_times": ["r²SCAN ground state and Kubo–Greenwood sums in our DFT code (98 atoms): 206 s on 16 vCPUs (AMD EPYC)."]}